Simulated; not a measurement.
{"series": "Exchange of OtBu in Si(OH)(OtBu)3 with a co-reactant, in the gas", "what_changes": "the co-reactant", "about": "These values are gathered from the members' own records, and the series may have further members that aren't given here. A pair of members is compared in the methods that have both. The methods disagree on it if two put it in opposite orders, each by more than any stated margin, and it's otherwise too close to tell if one is within that margin. Signs are counted likewise. A percentage is null where the mean size is within the margin. Agreement between methods doesn't show that they're right.", "quantities": [{"quantity": "the reaction's enthalpy at 298 K, in kJ/mol", "methods_and_checks": ["Single points, in Gaussian bases, on PBE0-D3(BJ) structures, with shared vibrational and spin–orbit terms. CCSD(T) is in a triple-zeta basis, with MP2's correction to quadruple zeta. A member may never have been made. The check that follows covers only the members that are marked as within it. On 30 measured exchange enthalpies (nearly all the mean, per ligand, of replacing all of a centre's halides, methyls or hydrides with HF or water), ωB97M-V is off by a mean of 5 kJ/mol (11%), and passes the marks that were set beforehand."], "members": [{"member": "HF, which leaves F on the centre and gives H–OtBu", "ωB97M-V": -32.7, "PBE0-D3(BJ)": -33.9, "r²SCAN-D4": -39.6, "ωB97M(2)": -34.3}, {"member": "NH3, which leaves NH2 on the centre and gives H–OtBu", "ωB97M-V": 55.7, "PBE0-D3(BJ)": 50.4, "r²SCAN-D4": 54.2, "ωB97M(2)": 53.8}, {"member": "H2O, which leaves OH on the centre and gives H–OtBu", "ωB97M-V": 8.1, "PBE0-D3(BJ)": 5.4, "r²SCAN-D4": 4.2, "ωB97M(2)": 6.2}], "agreement": {"margin": 4.0, "all methods": {"on_each_member's_sign": {"agree": 3, "disagree": 0}, "on_each_pair's_order": {"agree": 3, "disagree": 0}}, "PBE0-D3(BJ) against ωB97M-V": {"on_each_member's_sign": {"agree": 3, "disagree": 0}, "on_each_pair's_order": {"agree": 3, "disagree": 0}, "mean_difference": -3.07, "mean_absolute_difference_as_percent_of_the_mean_size": 9.5, "mean_absolute_difference_in_changes_between_members_as_percent_of_their_mean_size": 4.6}, "r²SCAN-D4 against ωB97M-V": {"on_each_member's_sign": {"agree": 3, "disagree": 0}, "on_each_pair's_order": {"agree": 3, "disagree": 0}, "mean_difference": -4.1, "mean_absolute_difference_as_percent_of_the_mean_size": 12.7, "mean_absolute_difference_in_changes_between_members_as_percent_of_their_mean_size": 6.1}, "ωB97M(2) against ωB97M-V": {"on_each_member's_sign": {"agree": 3, "disagree": 0}, "on_each_pair's_order": {"agree": 3, "disagree": 0}, "mean_difference": -1.8, "mean_absolute_difference_as_percent_of_the_mean_size": 5.6, "mean_absolute_difference_in_changes_between_members_as_percent_of_their_mean_size": 0.3}}}, {"quantity": "the saddle point's enthalpy over the separate reactants at 298 K, in kJ/mol", "methods_and_checks": ["Single points, in Gaussian bases, on PBE0-D3(BJ) structures, with shared vibrational and spin–orbit terms. CCSD(T) is in a triple-zeta basis, with MP2's correction to quadruple zeta. A member may never have been made. The check that follows covers only the members that are marked as within it. A check on 9 measured activation energies (of β-hydride elimination from alkyls of B, Al and Ga, and of the decay of SiH4, Si2H6 and GeH4) missed its marks, as only 5 gave a saddle in PBE0. With ωB97M-V added for such saddles, 9 of the same cases give one, and ωB97M-V is off by a mean of 10 kJ/mol (6.3%), and most on Si2H6, whose saddle lies under its products. Its changes between like molecules are 83% off, and too few are clear for a verdict. Any complex of the two reactants isn't calculated here. Where a Lewis acid meets a base such as NH3 or H2O, the barrier from their complex can be higher by 100 kJ/mol or more."], "members": [{"member": "HF, which leaves F on the centre and gives H–OtBu", "ωB97M-V": 48.7, "PBE0-D3(BJ)": 50.7, "r²SCAN-D4": 41.8, "ωB97M(2)": 54.4}, {"member": "NH3, which leaves NH2 on the centre and gives H–OtBu", "ωB97M-V": 129.0, "PBE0-D3(BJ)": 118.0, "r²SCAN-D4": 119.1, "ωB97M(2)": 130.4}, {"member": "H2O, which leaves OH on the centre and gives H–OtBu", "ωB97M-V": 104.1, "PBE0-D3(BJ)": 101.2, "r²SCAN-D4": 97.4, "ωB97M(2)": 108.8}], "agreement": {"margin": 4.0, "all methods": {"on_each_member's_sign": {"agree": 3, "disagree": 0}, "on_each_pair's_order": {"agree": 3, "disagree": 0}}, "PBE0-D3(BJ) against ωB97M-V": {"on_each_member's_sign": {"agree": 3, "disagree": 0}, "on_each_pair's_order": {"agree": 3, "disagree": 0}, "mean_difference": -3.97, "mean_absolute_difference_as_percent_of_the_mean_size": 5.6, "mean_absolute_difference_in_changes_between_members_as_percent_of_their_mean_size": 16.2}, "r²SCAN-D4 against ωB97M-V": {"on_each_member's_sign": {"agree": 3, "disagree": 0}, "on_each_pair's_order": {"agree": 3, "disagree": 0}, "mean_difference": -7.83, "mean_absolute_difference_as_percent_of_the_mean_size": 8.3, "mean_absolute_difference_in_changes_between_members_as_percent_of_their_mean_size": 4.0}, "ωB97M(2) against ωB97M-V": {"on_each_member's_sign": {"agree": 3, "disagree": 0}, "on_each_pair's_order": {"agree": 3, "disagree": 0}, "mean_difference": 3.93, "mean_absolute_difference_as_percent_of_the_mean_size": 4.2, "mean_absolute_difference_in_changes_between_members_as_percent_of_their_mean_size": 5.4}}}]}